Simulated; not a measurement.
{"reaction": "GaMe2(NC4H8) → GaMe2 + NC4H8", "what": "Loss of NC4H8 from dimethyl(pyrrolidino)gallium as a radical, in the gas", "ligands": {"Me": "methyl", "NC4H8": "pyrrolidino"}, "about": "Each species is calculated as one uncharged molecule in vacuum, in its lowest form found, whatever its form in a real solid, liquid or vapour. Molecules are chosen to fill series, and some have never been made.", "series": ["Loss of NC4H8 from MMe2(NC4H8) as a radical, in the gas", "Loss of X from GaMe2X as a radical, in the gas"], "method": {"program": "The DFT code, in Gaussian basis sets, with all electrons and scalar relativity (X2C).", "structures": "Shapes, conformers and spins were searched with the learned potential OrbMol-v2. The lowest few of each spin were then relaxed in PBE0-D3(BJ), which also gave the harmonic vibrations. That used x2c-TZVPPall on C and H, and the energies' basis on other atoms.", "energies": "Single points on those structures, each with a search for lower electronic states, in x2c-TZVPPall (quadruple zeta from K on) with added diffuse functions, and with no counterpoise correction. Open shells are unrestricted, and so is a singlet where that lowers it. Each species has the spin that is lowest in ωB97M-V, which is the main method. ωB97M(2) is a double hybrid.", "CCSD(T)": "On restricted Hartree–Fock orbitals, in x2c-TZVPPall, plus MP2's change on going to x2c-QZVPPall with added diffuse functions. Hf to Hg instead have cc-pwCVTZ-PP and cc-pwCVQZ-PP, with core potentials. The valence is correlated, with any shells just under it, and the rest is frozen. It isn't extrapolated to a complete basis.", "thermal_terms": "An ideal gas at 1 bar, of rigid rotors with PBE0-D3(BJ)'s unscaled harmonic vibrations. The entropy of modes under about 100 cm⁻¹ is damped by Grimme's formula. Only one conformer counts, so entropies and free energies of floppy molecules are rough. All the methods share these terms, and the spin–orbit shift.", "charges_and_bond_orders": "Intrinsic charges and spin populations come from the DFT code's own form of intrinsic atomic orbitals, and bond orders are Wiberg–Mayer indices in similar orbitals.", "spin_orbit_coupling": "Only degenerate radicals' first-order lowering is counted, from their PBE0 orbitals, or for a free atom from the DFT code's built-in PBE atom."}, "check_against_measurements": "This reaction counts as unchecked, as the check had too few cases like it. On 36 measured main-group bond enthalpies (nearly all to H, halogens or alkyls, and none of them to Ga or In), ωB97M-V is off by a mean of 10 kJ/mol (3.1%), and passes the marks that were set beforehand.", "check_of_the_search": "Of 139 random reactions that were searched again, with 2.5 times the effort and other random starts, 0 of 263 species and 2 of 32 saddles came out over 4 kJ/mol lower. The largest fall in a barrier was 41 kJ/mol (13%). The reaction enthalpies moved by a mean of 0.1 kJ/mol (0.04%). That leaves out 1 whose repeat hadn't ended.", "products_less_reactants": {"enthalpy_at_298_K_kJ_per_mol": {"ωB97M-V": 325.5, "PBE0-D3(BJ)": 311.7, "r²SCAN-D4": 301.9, "ωB97M(2)": 337.8, "CCSD(T)": 340.6}, "agreement": "The 5 values agree on its sign. They span 39 kJ/mol, or 12% of ωB97M-V's.", "its_parts_kJ_per_mol": {"ωB97M-V electronic energy": 339.6, "spin–orbit shift": 0.0, "PBE0-D3(BJ) zero-point energy": -14.6, "heating to 298 K": 0.5}, "PBE0-D3(BJ)_entropy_at_298_K_J_per_mol_K": 175, "ωB97M-V_Gibbs_energy_at_1_bar_kJ_per_mol": {"298 K": 273, "500 K": 235, "700 K": 197}, "D3(BJ)_dispersion's_part_of_PBE0's_value_kJ_per_mol": 11.7}, "the_broken_bond_in_PBE0-D3(BJ)": {"ligand": "NC4H8", "distances_Å": {"Ga–N": 1.82}, "bond_order": 1.01, "relaxed_force_constant_N_per_m": 352, "ligand's_intrinsic_charge_e": -0.3, "ligand's_Bader_charge_e": -0.56, "electronic_energy_to_part_the_unrelaxed_fragments_kJ_per_mol": 344, "their_relaxation_afterwards_kJ_per_mol": {"the rest": -4, "the ligand": -15}}, "ceilings_on_the_rate": {"method": "A rough ceiling, as no path was searched: the equilibrium constant, times the rate at which the two products would rejoin if every collision of hard spheres 5 Å across did so, and at most kT/h. A barrier to rejoining, a change of spin or the need to line up makes the real rate lower, perhaps by powers of ten. It's the forward rate alone, in the high-pressure limit, so a small molecule at a reactor's pressure can be far slower, and a surface far faster. The rates aren't checked against measurements, and an error of 10 kJ/mol changes one 8-fold at 300 °C. The methods share their entropies, whose error can be tenfold too, and isn't in the spread.", "200 °C": {"log10_of_the_rate_per_s": {"ωB97M-V": -16.7, "PBE0-D3(BJ)": -15.2, "r²SCAN-D4": -14.1, "ωB97M(2)": -18.1, "CCSD(T)": -18.4}, "spread_across_methods_in_powers_of_ten": 4.3, "in_ωB97M-V": {"set_by": "the products' parting", "ΔH_kJ_per_mol": 324, "log10_of_the_prefactor_of_exp(−ΔH/RT)_per_s": 19.1}}, "300 °C": {"log10_of_the_rate_per_s": {"ωB97M-V": -10.4, "PBE0-D3(BJ)": -9.2, "r²SCAN-D4": -8.3, "ωB97M(2)": -11.5, "CCSD(T)": -11.8}, "spread_across_methods_in_powers_of_ten": 3.5, "in_ωB97M-V": {"set_by": "the products' parting", "ΔH_kJ_per_mol": 323, "log10_of_the_prefactor_of_exp(−ΔH/RT)_per_s": 19.1}}, "400 °C": {"log10_of_the_rate_per_s": {"ωB97M-V": -6.0, "PBE0-D3(BJ)": -4.9, "r²SCAN-D4": -4.1, "ωB97M(2)": -6.9, "CCSD(T)": -7.1}, "spread_across_methods_in_powers_of_ten": 3.0, "in_ωB97M-V": {"set_by": "the products' parting", "ΔH_kJ_per_mol": 322, "log10_of_the_prefactor_of_exp(−ΔH/RT)_per_s": 19.0}}}, "species": [{"species": "GaMe2(NC4H8)", "name": "dimethyl(pyrrolidino)gallium", "formula": "C6H14GaN", "spin": "singlet", "starts_relaxed": {"by the learned potential": 24, "by DFT, until clearly higher": 1}, "in_PBE0-D3(BJ)": {"bonds_to_the_centre": [{"ligand": "Me", "count": 2, "distances_Å": {"Ga–C": 1.955}, "bond_order": 0.89, "relaxed_force_constant_N_per_m": 235, "ligand's_intrinsic_charge_e": -0.3}, {"ligand": "NC4H8", "count": 1, "distances_Å": {"Ga–N": 1.82}, "bond_order": 1.01, "relaxed_force_constant_N_per_m": 352, "ligand's_intrinsic_charge_e": -0.3}], "angles_degrees": {"C–Ga–C": [129], "C–Ga–N": [116]}, "centre's_charge_e": {"intrinsic": 0.9, "Bader": 1.4}, "dipole_moment_D": 0.15, "highest_filled_level_eV": -6.0, "orbital_gap_eV": 5.65, "zero_point_energy_kJ_per_mol": 500.3, "entropy_at_298_K_J_per_mol_K": 447, "strongest_harmonic_infrared_bands_[cm⁻¹,km/mol]": [[770, 67], [1039, 57], [1086, 81], [2957, 187], [3127, 78]], "atoms_Å": "Ga 0.000 0.000 0.000; C 1.673 0.105 1.006; H 1.690 -0.599 1.838; H 1.818 1.112 1.403; H 2.522 -0.114 0.355; C -1.528 -1.183 0.298; H -2.436 -0.601 0.467; H -1.372 -1.835 1.158; H -1.701 -1.810 -0.580; C 0.858 1.859 -3.416; C -0.546 1.301 -3.726; C -1.234 1.226 -2.355; N -0.151 1.151 -1.402; C 0.853 2.066 -1.893; H 1.628 1.140 -3.696; H 1.067 2.787 -3.951; H -1.101 1.928 -4.425; H -0.473 0.306 -4.168; H -1.831 2.139 -2.195; H -1.912 0.376 -2.260; H 0.576 3.108 -1.667; H 1.825 1.881 -1.432"}}, {"species": "GaMe2", "name": "dimethylgallium", "formula": "C2H6Ga", "spin": "doublet", "⟨S²⟩_in_ωB97M-V": 0.752, "starts_relaxed": {"by the learned potential": 16, "by DFT, until clearly higher": 1}, "in_PBE0-D3(BJ)": {"bonds_to_the_centre": [{"ligand": "Me", "count": 2, "distances_Å": {"Ga–C": 1.987}, "bond_order": 0.91, "relaxed_force_constant_N_per_m": 194, "ligand's_intrinsic_charge_e": -0.29}], "angles_degrees": {"C–Ga–C": [119]}, "centre's_charge_e": {"intrinsic": 0.59, "Bader": 0.81}, "centre's_intrinsic_spin_population": 0.76, "dipole_moment_D": 0.6, "highest_filled_level_eV": -4.92, "orbital_gap_eV": 3.0, "zero_point_energy_kJ_per_mol": 183.1, "entropy_at_298_K_J_per_mol_K": 323, "strongest_harmonic_infrared_bands_[cm⁻¹,km/mol]": [[501, 15], [542, 47], [774, 46], [3034, 21], [3117, 23]], "atoms_Å": "Ga 0.000 0.000 0.000; C -1.288 1.513 0.033; H -2.284 1.221 0.361; H -0.901 2.288 0.702; H -1.352 1.936 -0.973; C 1.880 0.365 -0.533; H 2.501 -0.528 -0.547; H 2.306 1.087 0.170; H 1.880 0.819 -1.527"}}, {"species": "NC4H8", "name": "the neutral radical of the pyrrolidino ligand", "formula": "C4H8N", "smiles": "C1CC[N]C1", "spin": "doublet", "⟨S²⟩_in_ωB97M-V": 0.754}], "run_times": ["search over shapes, conformers and spins, with the learned potential OrbMol-v2, 3 runs (9 to 22 atoms): 18 to 119 s each on 4 vCPUs (AMD EPYC).", "PBE0-D3(BJ) relaxations and vibrations, in the DFT code (22 atoms): 210 s on 8 vCPUs (AMD EPYC).", "single points in four functionals, with PBE0's charges and bond orders, in the DFT code (22 atoms): 135 s on 8 vCPUs (AMD EPYC).", "PBE0-D3(BJ) relaxations and vibrations, in the DFT code, 2 runs (9 to 13 atoms): 39 to 87 s each on 4 vCPUs (AMD EPYC).", "single points in four functionals, with PBE0's charges and bond orders, in the DFT code, 2 runs (9 to 13 atoms): 61 to 62 s each on 4 vCPUs (AMD EPYC).", "CCSD(T) in a triple-zeta basis, and MP2 in a quadruple-zeta one, in the DFT code (22 atoms): 375 s on 32 vCPUs (AMD EPYC).", "CCSD(T) in a triple-zeta basis, and MP2 in a quadruple-zeta one, in the DFT code (9 atoms): 42 s on 8 vCPUs (AMD EPYC).", "CCSD(T) in a triple-zeta basis, and MP2 in a quadruple-zeta one, in the DFT code (13 atoms): 80 s on 16 vCPUs (AMD EPYC).", "PBE0-D3(BJ) single points of the two unrelaxed fragments, in the DFT code (9 atoms): 9 s on 8 vCPUs (AMD EPYC)."]}